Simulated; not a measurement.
{"formula": "Pb4(BO3)2(SO4)", "space_group": "P2_1/c", "property": "relaxed structure and ground state", "method": {"name": "HSEsol", "program": "dft", "in_general": "The crystal is relaxed with density functional theory in a plane-wave PAW code, using HSEsol, a hybrid of PBEsol with a quarter of exact exchange at short range, with spin. DFT starts from a learned potential's guess (PET-MAD or PET-OMat) where that lies near the starting structure, and from the starting structure too where the guess goes far. A few collinear magnetic orders are tried wherever a moment survives, and the relaxation keeps the starting symmetry unless such an order lowers it. All this is at 0 K, for perfectly ordered crystals, without zero-point energy, spin–orbit coupling, a Hubbard U or long-range dispersion forces. Here r²SCAN relaxes each crystal first and searches its magnetic orders. HSEsol then relaxes it again on a coarser k-mesh, and its energy is corrected to the usual mesh by the change that r²SCAN shows between the two. In HSE06, where we tested it, that leaves an error of about 2 meV per atom in an insulator, and up to 20 in a metal. Where both functionals give a crystal no moments and a gap of over 0.15 eV, and r²SCAN shows that the coarser mesh displaces its structure, that is corrected in the same way.", "caveats": ["Spin–orbit coupling, which is left out, may narrow this gap. In our tests on 186 insulators with lead, pooled over methods from PBE and r²SCAN to hybrids and G₀W₀, it took 0.3 eV off the gap in the median, and up to 1.4.", "HSEsol keeps HSE06's screening length, which HSE06's authors chose partly by its agreement with 13 solids' measured band gaps, and this crystal may have been among them."]}, "values": {"volume_Å3_per_atom": 14.42, "density_g_per_cm3": 7.06, "formation_energy_eV_per_atom": -1.727, "band_gap_eV": 4.14, "least_direct_gap_eV": 4.29, "magnetic_order": "none"}, "structure": {"cell": {"a": 6.918, "b": 15.858, "c": 9.469, "beta": 109.25}, "sites": [["Pb", "4e", 0.001, 0.1839, 0.4239], ["Pb", "4e", 0.1367, 0.0627, 0.7943], ["Pb", "4e", 0.3488, 0.0669, 0.2007], ["Pb", "4e", 0.4596, 0.6691, 0.9132], ["B", "4e", 0.2054, 0.244, 0.228], ["B", "4e", 0.2693, 0.5015, 1.0005], ["S", "4e", 0.2883, 0.631, 0.5103], ["O", "4e", 0.0617, 0.2025, 0.749], ["O", "4e", 0.0932, 0.5941, 0.5077], ["O", "4e", 0.1816, 0.5102, 0.8477], ["O", "4e", 0.2344, 0.0692, 0.573], ["O", "4e", 0.2561, 0.2449, 0.101], ["O", "4e", 0.284, 0.1814, 0.3335], ["O", "4e", 0.2946, 0.7221, 0.546], ["O", "4e", 0.3164, 0.6197, 0.3643], ["O", "4e", 0.3952, 0.5648, 0.0775], ["O", "4e", 0.4574, 0.5902, 0.6298]], "relaxed_in": "HSEsol", "starting_structure": "a measured one from the Crystallography Open Database", "before_relaxation": {"space_group": "P2_1/c", "cell": {"a": 6.936, "b": 15.878, "c": 9.605, "beta": 110.77}, "sites": [["Pb", "4e", 0.0065, 0.1779, 0.4249], ["Pb", "4e", 0.1447, 0.0603, 0.7964], ["Pb", "4e", 0.3497, 0.0714, 0.2047], ["Pb", "4e", 0.4379, 0.6756, 0.9053], ["B", "4e", 0.2041, 0.2479, 0.2257], ["B", "4e", 0.263, 0.5039, 0.9989], ["S", "4e", 0.2847, 0.6338, 0.512], ["O", "4e", 0.0576, 0.1973, 0.7388], ["O", "4e", 0.0853, 0.5986, 0.4966], ["O", "4e", 0.1791, 0.5066, 0.8438], ["O", "4e", 0.2309, 0.0648, 0.5754], ["O", "4e", 0.2607, 0.2471, 0.1042], ["O", "4e", 0.2796, 0.1848, 0.3329], ["O", "4e", 0.2956, 0.7232, 0.5596], ["O", "4e", 0.3177, 0.631, 0.369], ["O", "4e", 0.3844, 0.5701, 0.0724], ["O", "4e", 0.4489, 0.589, 0.6284]]}}, "measured": ["Measured at 294 K: a = 6.936 Å, b = 15.878 Å, c = 9.605 Å and β = 110.77° (Ruan et al., Journal of Solid State Chemistry, 2018; COD 1561146). The relaxed volume is 0.8% smaller. In the measured cell, the relaxed fractional coordinates put every atom within 0.19 Å of its measured place."], "notes_on_the_results": {"notes": ["Relaxed Pb₄(BO₃)₂(SO₄): space group P2_1/c, 68 atoms in the primitive cell, 14.42 Å³ per atom, 7.06 g/cm³", "Neighbours: Pb1 has 7 O (5 at 2.29 to 2.62 and 2 at 2.98 to 3.06 Å) [1 more O at 3.33 Å]. Pb2 has 5 O at 2.29 to 2.87 Å [1 more O at 3.13 Å]. Pb3 has 6 O (3 at 2.26 to 2.42 and 3 at 2.72 to 2.98 Å) [1 more O at 3.07 Å]. Pb4 has 6 O (5 at 2.41 to 2.61 and 1 at 2.96 Å) [1 more O at 3.11 Å]. B1 and B2 have 3 O at 1.36 to 1.39 Å. S has 4 O (1 at 1.46, 1 at 1.47 and 2 at 1.48 Å). O1 has 1 B at 1.37 Å and 3 Pb (1 at 2.29, 1 at 2.57 and 1 at 2.98 Å). O2 and O8 have 1 S at 1.46 to 1.47 Å and 1 Pb at 2.72 to 2.87 Å (S–O–Pb 130 to 140°). O3 and O9 have 1 B at 1.37 to 1.38 Å and 2 Pb at 2.26 to 2.42 Å. O4 and O6 have 1 B at 1.38 to 1.39 Å and 3 Pb at 2.33 to 2.61 Å. O5 has 1 B at 1.36 Å and 3 Pb (1 at 2.29, 1 at 2.43 and 1 at 2.98 Å). O7 has 1 S at 1.48 Å and 2 Pb at 2.61 and 2.62 Å. O10 has 1 S at 1.48 Å and 3 Pb (1 at 2.70, 1 at 2.75 and 1 at 2.96 Å). The shortest Pb–B distance is 2.84 Å and Pb–Pb 3.54 Å.", "Formation energy: −1.727 eV per atom, from fcc Pb (space group Fm-3m), α-rhombohedral B (space group R-3m), orthorhombic S₈ (space group Fddd) and O₂ molecules.", "Magnetism: no moments.", "r²SCAN had relaxed the crystal to 14.73 Å³ per atom.", "Band gap (HSEsol): 4.14 eV, indirect, from the zone-boundary point k = (0, 0.5, 0.5) to Γ. The least direct gap is 4.29 eV, at Γ. Spin–orbit coupling, which is left out, may narrow this gap. In our tests on 186 insulators with lead, pooled over methods from PBE and r²SCAN to hybrids and G₀W₀, it took 0.3 eV off the gap in the median, and up to 1.4. On this structure r²SCAN's gap is 3.53 eV, and its least direct gap is 3.65 eV. Here k is in the reciprocal axes of the conventional cell."]}, "run_times": {"this_calculation": ["The learned potential PET-MAD, first guess at the structure, which DFT may not use (68 atoms): 17 s on 4 vCPUs (Intel Xeon).", "r²SCAN single point, 2 runs (68 atoms): 40 s (40 k-points) and 42 s (12 k-points, spin-polarised) on 16 vCPUs (AMD EPYC).", "r²SCAN single point (68 atoms, 6 k-points): 18 s on 4 vCPUs (AMD EPYC).", "r²SCAN relaxation, 2 runs (68 atoms): 56 s (40 k-points, 2 steps) and 69 s (12 k-points, 10 steps) on 16 vCPUs.", "HSEsol relaxation (68 atoms, 6 k-points, 16 steps): 36 min on 32 vCPUs (AMD EPYC).", "r²SCAN single point with band energies, 2 runs (68 atoms, 12 k-points): 41 s (bands at 25 k-points) and 60 s (bands at 49 k-points) on 16 vCPUs (AMD EPYC).", "HSEsol single point (68 atoms, 6 k-points): 3.1 min on 32 vCPUs (AMD EPYC).", "Together these used 22 vCPU-hours."]}}